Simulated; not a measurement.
{"material": "amorphous Hf₀.₈Mg₀.₂O₁.₈ on 4H-SiC", "family": "amorphous insulators on GaN and silicon carbide", "design": {"channel": "4H-SiC", "host": "Hf", "guest": "Mg", "share": 0.2, "nitrogen": 0}, "what": "one cell of amorphous Hf₀.₈Mg₀.₂O₁.₈", "formula": "Hf28Mg7O63", "method": "Quenched from the melt with the learned potential PET-MAD, which also gave the vibrations, and relaxed with its cell in r²SCAN (our DFT code). The gap with vibrations is from one snapshot, so its difference from the gap at rest is noisy. A gap is at Γ. It passes over one filled level for every 20 anions, and up to as many empty ones that are spread over fewer than ten atoms. The optical permittivity is from r²SCAN in VASP.", "check_against_measurements": {"summary": "Barriers for holes were compared with 18 photoemission values from three groups, mostly of simple oxides on GaN. A change of insulator within one group's values was 0.63 eV off, against 1.03 eV for predicting no change, but among the metal oxides alone it was hardly better than predicting no change. Barriers for electrons failed the same check (1.6 eV off, no better than no change), and oxynitrides, the interface's own dipole and the other properties are unchecked.", "properties": {"barrier for holes": {"bar": "missed, with an error in a change of 0.63 eV, where 0.5 was allowed and predicting no change gives 1.03", "least_change_taken_as_resolved": "0.65 eV"}}, "failed": {"barrier for electrons": "an error in a change of 1.63 eV, against a bar of 0.50 and 1.60 for predicting no change"}}, "known_limit": "Against 12 measured cases on GaN and SiC, ten of this method's conduction edges were within about 0.8 eV, as often high as low. MgO's was about 3 eV too low, and that of an oxide of Al and Ti 1.5 eV too high. So a change in the barrier for electrons between insulators was no better than predicting none.", "caveats": ["By our own rule, a cell is partly crystallised if its cations' strongest Bragg peak is over half a perfect crystal's. Glassy ones have 0.15 to 0.4 of it, and some lie between.", "The hybrid's gaps of these glasses can miss those of real films by about 2 eV either way. Silica's is 9.9 eV against a measured 8.9 (Afanas'ev and Stesmans, 2000), and MgO's barriers on GaN are 2.3 eV for holes and 0.1 for electrons, against a measured 1.2 and 2.8 (Supardan and colleagues, 2019)."], "quench_ps": 13.8, "partly_crystallised": false, "density_g_cm3": 8.214, "optical_permittivity_zz": 3.927, "gap_ev": {"r2scan": 4.591, "hse06": 5.653, "dielectric_dependent_pbe0": 6.445, "dielectric_dependent_pbe0_with_vibrations": 6.395}, "cations": {"Hf": {"anions_around": 6.25, "median_bond_angstrom": 2.099}, "Mg": {"anions_around": 5.143, "median_bond_angstrom": 2.059}}, "largest_force_left_ev_angstrom": 0.037, "structure_from_learned_potential": {"lattice_angstrom": [[10.826, 0.0, 0.0], [0.0, 10.826, 0.0], [0.0, 0.0, 10.826]], "sites_fractional": [["O", 0.1668, 0.9807, 0.9075], ["Mg", 0.9101, 0.6358, 0.3996], ["O", 0.8077, 0.6668, 0.7046], ["O", 0.7975, 0.3322, 0.3037], ["Hf", 0.5077, 0.995, 0.6157], ["Mg", 0.418, 0.2345, 0.4758], ["O", 0.6061, 0.0932, 0.7546], ["Hf", 0.1514, 0.3741, 0.5002], ["O", 0.5836, 0.1377, 0.5066], ["O", 0.909, 0.9383, 0.6423], ["Hf", 0.4401, 0.7804, 0.3418], ["O", 0.3297, 0.681, 0.6499], ["O", 0.8202, 0.2077, 0.7522], ["O", 0.4093, 0.5834, 0.1282], ["O", 0.6308, 0.4867, 0.9859], ["Hf", 0.9495, 0.6768, 0.0723], ["Hf", 0.6704, 0.3272, 0.13], ["Hf", 0.1344, 0.8424, 0.2655], ["O", 0.5735, 0.7104, 0.9247], ["Hf", 0.2996, 0.9454, 0.0392], ["O", 0.1385, 0.7104, 0.1232], ["O", 0.637, 0.4954, 0.2278], ["Mg", 0.4716, 0.2049, 0.9243], ["Hf", 0.1469, 0.148, 0.29], ["O", 0.1079, 0.0724, 0.6983], ["O", 0.0341, 0.7706, 0.4195], ["O", 0.4807, 0.3167, 0.0706], ["O", 0.9944, 0.3057, 0.5448], ["O", 0.7186, 0.3228, 0.5171], ["Mg", 0.9547, 0.1533, 0.6344], ["O", 0.2277, 0.3904, 0.6883], ["O", 0.1101, 0.5657, 0.9135], ["Hf", 0.3849, 0.4954, 0.6628], ["O", 0.5565, 0.6008, 0.7], ["O", 0.3702, 0.9188, 0.7256], ["O", 0.9494, 0.561, 0.2265], ["O", 0.2531, 0.4263, 0.0343], ["O", 0.8624, 0.5581, 0.921], ["O", 0.4118, 0.0423, 0.942], ["Mg", 0.8669, 0.4263, 0.5859], ["Hf", 0.9824, 0.6241, 0.7788], ["Hf", 0.1601, 0.3764, 0.866], ["Hf", 0.7435, 0.071, 0.8823], ["O", 0.9208, 0.0245, 0.9007], ["O", 0.5915, 0.8341, 0.6802], ["O", 0.9723, 0.7712, 0.9031], ["Mg", 0.0427, 0.1005, 0.0196], ["O", 0.4956, 0.3415, 0.7965], ["Hf", 0.5914, 0.6334, 0.1069], ["Hf", 0.0249, 0.9173, 0.7857], ["O", 0.0834, 0.9929, 0.3766], ["O", 0.8498, 0.3691, 0.0698], ["O", 0.4865, 0.9046, 0.4549], ["O", 0.1453, 0.9974, 0.1462], ["O", 0.7903, 0.7858, 0.4472], ["O", 0.5014, 0.3856, 0.5627], ["O", 0.9851, 0.4343, 0.7591], ["Hf", 0.9133, 0.9303, 0.4555], ["Hf", 0.8613, 0.3511, 0.8808], ["O", 0.7056, 0.9697, 0.0289], ["O", 0.7331, 0.4229, 0.7494], ["O", 0.7666, 0.7055, 0.0954], ["Hf", 0.262, 0.6223, 0.0137], ["O", 0.0053, 0.1945, 0.1807], ["O", 0.2603, 0.7493, 0.3865], ["O", 0.0319, 0.5493, 0.5281], ["O", 0.2961, 0.1817, 0.1892], ["Hf", 0.6275, 0.2757, 0.6788], ["Mg", 0.4584, 0.4424, 0.9422], ["O", 0.2808, 0.2346, 0.8764], ["O", 0.639, 0.1782, 0.225], ["O", 0.9404, 0.8322, 0.186], ["O", 0.5411, 0.6367, 0.4382], ["O", 0.0893, 0.7538, 0.6903], ["Hf", 0.6127, 0.4568, 0.4131], ["O", 0.333, 0.8676, 0.208], ["Hf", 0.4395, 0.7519, 0.7858], ["O", 0.8775, 0.111, 0.4801], ["Hf", 0.1726, 0.6767, 0.5337], ["O", 0.7779, 0.9886, 0.3214], ["O", 0.3852, 0.1378, 0.6345], ["O", 0.1338, 0.3644, 0.2985], ["O", 0.4599, 0.3572, 0.3336], ["O", 0.2781, 0.5177, 0.4994], ["Hf", 0.9541, 0.3722, 0.222], ["Hf", 0.7501, 0.8802, 0.1757], ["Hf", 0.7287, 0.167, 0.3874], ["Hf", 0.3435, 0.3533, 0.1909], ["O", 0.6974, 0.2307, 0.9585], ["Hf", 0.2745, 0.0818, 0.7732], ["O", 0.3626, 0.5626, 0.8512], ["O", 0.765, 0.5499, 0.4841], ["O", 0.2385, 0.2177, 0.4459], ["O", 0.0263, 0.2662, 0.9257], ["Hf", 0.6764, 0.7061, 0.5635], ["O", 0.5823, 0.7918, 0.2156], ["Hf", 0.6909, 0.5898, 0.8364], ["O", 0.3295, 0.7848, 0.946]]}, "structure_after_r2scan": {"lattice_angstrom": [[10.79, 0.139, -0.163], [0.139, 11.043, -0.212], [-0.163, -0.212, 10.486]], "sites_fractional": [["O", 0.1663, 0.9885, 0.9119], ["Mg", 0.9071, 0.6394, 0.4136], ["O", 0.8086, 0.665, 0.7048], ["O", 0.7712, 0.3362, 0.3036], ["Hf", 0.5126, 0.9875, 0.6145], ["Mg", 0.4165, 0.2294, 0.4759], ["O", 0.5955, 0.0999, 0.7581], ["Hf", 0.1541, 0.3913, 0.4888], ["O", 0.587, 0.1307, 0.5052], ["O", 0.8952, 0.946, 0.6561], ["Hf", 0.4375, 0.7654, 0.3265], ["O", 0.3333, 0.6822, 0.6549], ["O", 0.8145, 0.207, 0.7508], ["O", 0.4102, 0.6351, 0.1557], ["O", 0.628, 0.4882, 0.9797], ["Hf", 0.9524, 0.669, 0.0758], ["Hf", 0.6665, 0.3183, 0.1293], ["Hf", 0.1322, 0.8431, 0.269], ["O", 0.5797, 0.7125, 0.9311], ["Hf", 0.2998, 0.9659, 0.0519], ["O", 0.139, 0.7036, 0.1288], ["O", 0.6181, 0.489, 0.2211], ["Mg", 0.473, 0.1989, 0.9056], ["Hf", 0.1384, 0.1364, 0.2969], ["O", 0.1042, 0.0574, 0.6925], ["O", 0.0347, 0.7728, 0.4259], ["O", 0.4795, 0.3045, 0.0629], ["O", 0.9765, 0.3647, 0.444], ["O", 0.7208, 0.3172, 0.5204], ["Mg", 0.9431, 0.1277, 0.6552], ["O", 0.2304, 0.4009, 0.6805], ["O", 0.1212, 0.5657, 0.9014], ["Hf", 0.3915, 0.5001, 0.6617], ["O", 0.5594, 0.6071, 0.6938], ["O", 0.3719, 0.9149, 0.7163], ["O", 0.9521, 0.56, 0.2372], ["O", 0.2766, 0.4372, 0.0288], ["O", 0.874, 0.5507, 0.92], ["O", 0.4075, 0.0441, 0.9374], ["Mg", 0.8596, 0.425, 0.5815], ["Hf", 0.9868, 0.6198, 0.7649], ["Hf", 0.1614, 0.3777, 0.8602], ["Hf", 0.7424, 0.0657, 0.8813], ["O", 0.9223, 0.0343, 0.9082], ["O", 0.6004, 0.8396, 0.7031], ["O", 0.9689, 0.7677, 0.9066], ["Mg", 0.0406, 0.1134, 0.0253], ["O", 0.4902, 0.3426, 0.7875], ["Hf", 0.5962, 0.6328, 0.1093], ["Hf", 0.0239, 0.9108, 0.8006], ["O", 0.0842, 0.9906, 0.3885], ["O", 0.8459, 0.3699, 0.0801], ["O", 0.5251, 0.8603, 0.4684], ["O", 0.1293, 0.9933, 0.1502], ["O", 0.7935, 0.7845, 0.4568], ["O", 0.5012, 0.3846, 0.5563], ["O", 0.9835, 0.4182, 0.7459], ["Hf", 0.9126, 0.9287, 0.4624], ["Hf", 0.8609, 0.3515, 0.8874], ["O", 0.7061, 0.9614, 0.0199], ["O", 0.7311, 0.4226, 0.7506], ["O", 0.7696, 0.6988, 0.1015], ["Hf", 0.2713, 0.6328, 0.0141], ["O", 0.9952, 0.1966, 0.1972], ["O", 0.2637, 0.7584, 0.3935], ["O", 0.0353, 0.5682, 0.5635], ["O", 0.2845, 0.1575, 0.1743], ["Hf", 0.6301, 0.2745, 0.6787], ["Mg", 0.457, 0.4347, 0.9428], ["O", 0.2789, 0.2342, 0.8607], ["O", 0.6511, 0.1618, 0.2116], ["O", 0.94, 0.8287, 0.1915], ["O", 0.5334, 0.6244, 0.4282], ["O", 0.0948, 0.7619, 0.7008], ["Hf", 0.6146, 0.4504, 0.4083], ["O", 0.3288, 0.8844, 0.2214], ["Hf", 0.4447, 0.7597, 0.7951], ["O", 0.8918, 0.1184, 0.4807], ["Hf", 0.1779, 0.6875, 0.5398], ["O", 0.7774, 0.9829, 0.3307], ["O", 0.378, 0.1208, 0.6194], ["O", 0.1559, 0.371, 0.2746], ["O", 0.457, 0.3355, 0.3244], ["O", 0.2745, 0.5249, 0.4877], ["Hf", 0.9505, 0.3765, 0.248], ["Hf", 0.7494, 0.8776, 0.174], ["Hf", 0.7313, 0.1646, 0.3855], ["Hf", 0.3322, 0.3292, 0.1851], ["O", 0.7021, 0.228, 0.9549], ["Hf", 0.2726, 0.0726, 0.7657], ["O", 0.3789, 0.5719, 0.8563], ["O", 0.7588, 0.5506, 0.4827], ["O", 0.2301, 0.2267, 0.4481], ["O", 0.0326, 0.2752, 0.9341], ["Hf", 0.659, 0.7164, 0.5542], ["O", 0.5883, 0.7981, 0.2164], ["Hf", 0.6959, 0.5921, 0.8344], ["O", 0.3282, 0.7964, 0.9533]]}, "run_times": ["r²SCAN and HSE06 on the channel's crystal in our DFT code (8 atoms): 8 s on 16 vCPUs (Intel Xeon).", "melt, quench and vibrations of the glass with PET-MAD, 6 runs (98 atoms): 1,162 to 2,651 s each on 4 vCPUs (AMD EPYC, Intel Xeon).", "r²SCAN relaxation of the glass in our DFT code, 6 runs (98 atoms): 187 to 298 s each on 16 vCPUs (AMD EPYC).", "levels of the glass in our DFT code, once with HSE06 and twice with dielectric-dependent PBE0, 6 runs (98 atoms): 358 to 426 s each on 16 vCPUs (AMD EPYC).", "melt and quench of the insulator on the channel with PET-MAD, 10 runs (278 atoms): 808 to 1,559 s each on 16 vCPUs (AMD EPYC, Intel Xeon).", "r²SCAN relaxation of the stack in our DFT code, 10 runs (374 atoms): 238 to 761 s each on 16 vCPUs (AMD EPYC, Intel Xeon)."]}